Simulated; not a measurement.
{"film": "amorphous Ga–Zn oxide (Ga:Zn = 5:1)", "defect": "two H in an oxygen vacancy", "series": "Pairs of H in oxygen vacancies in amorphous Ga–Zn oxide (Ga:Zn = 5:1), from site to site", "method": "Plane-wave PAW DFT in our DFT code, at the one k-point (¼, ¼, ¼) and at the film's own fixed lattice. r²SCAN found the structures, with the middle of a smooth cutoff at 330 eV in the searches and then at 540 eV. HSE06, DD-PBE0 and HISS are single points at those structures, at 510 eV. DD-PBE0 has 1/ε∞ = 0.309 of exact exchange, by the film's calculated ε∞, and HISS is a double range-separated hybrid. An even number of electrons was relaxed without spin, and then tested for a lower magnetic state in r²SCAN, but in the hybrids only at saddles with a narrow gap. \"HSE06, relaxed\" is no single point, but has each structure converged again in HSE06. At each charge DFT relaxed starting structures about the site, and for a full shell that stayed there a learned potential proposed more. The lowest form at the site was taken, which needn't be the lowest in the cell. Where hops were searched, it then settled, step by step, into any lower minimum that it reaches with its electrons kept, either over less than 0.2 eV or, if that minimum is no hop away, by a way no higher than its lowest hop. Values are for the settled form unless they say otherwise. At charge 0 only forms with both H on metals were searched, and others may lie lower. At +2, which was searched less widely, the pair is H₂, or one H on metal with a hydroxyl near it. A formation energy has the Fermi level at the conduction edge, counts O from ½O₂ and H from ½H₂ at rest, and has Kumagai and Oba's correction for a charge's images. A level (q/q′) is the Fermi level at which those charges tie. Levels are counted from the same method's conduction edge in the perfect cell, with its atoms at rest, so a negative one is in the gap and a positive one in the band. That edge is at Γ, from a 2×2×2 mesh. Electrons that spread over more than a quarter of the atoms are the band's, and give no value. Atoms' shares and charges, lengths and harmonic wavenumbers are r²SCAN's. A free energy adds the ideal gas and three modes for each atom that comes or goes, and no other change in the film's vibrations or edges. To see whether the glass itself had relaxed, each full shell's form was undone, with any missing O put back in the best of up to 25 holes. A form one hop away wasn't, and may include such a gain. It's the end of one of the lowest few hops, and others may end lower. In, Ga and Zn count as bonded to O within 2.65, 2.35 and 2.5 Å, and to H within 2.45, 2.2 and 2.25. A bond to O is broken or made if it passes that by 0.15 Å on both sides. Coordinates are in Å from the O, the vacant site, the H or the middle of two H.", "film's_making": "The film is modelled by 8 cubic, periodic and stoichiometric cells of 174 atoms, with no surface and no hydrogen of their own. A learned potential cooled each from a melt, at 10 K/ps from 1,900 to 700 K, at no pressure. r²SCAN relaxed the cells to zero pressure, though a cube keeps a shear stress of about 1 GPa, and aged them: it put a vacancy (neutral, and +2) or a proton at each O, or a hydride beside each metal atom, relaxed, undid that and relaxed again, and kept any form that was over 0.04 eV lower with no O–O or metal–metal bond. A wider search can still find lower ones. A sputtered or ALD film isn't made so, and its structure may differ.", "known_errors": "At 34 sites r²SCAN's search was repeated with twice the effort and another seed. Of their 60 forms, 49 kept their energy within 0.05 eV. Seven came out lower, by up to 0.4 eV (about 30% of r²SCAN's gap), and four higher, by up to 0.75. Forms in five compositions were relaxed again in cells eight times as large, in r²SCAN at the lower cutoff and with no new search. Some bare vacancies then gave their electrons to the band, and fell by 0.4 to 1.5 eV (30% of r²SCAN's gap or more), so the small cell can hold forms that a film wouldn't. They were all three neutral ones whose filled level lay within 0.3 eV of the conduction edge, three of 13 from there to 0.7, and seven of nine at +1 within 0.6, but none of 13 deeper forms. With electrons kept at the defect, 39 levels moved by 0.05 eV (root mean square; 4% of that gap), and 81 formation energies by 0.06, but 20 others, in which more than five atoms move over 0.5 Å, by 0.18 (15%). At the same structures, 16 r²SCAN levels differed in VASP by 0.04 eV, and 40 formation energies by 0.07 (root mean squares; 3 and 5% of the gap). From each method's conduction edge, 29 levels lay on average 0.57 eV higher in r²SCAN than in the RPA with G₀W₀'s edge, and 0.40 higher in HSE06 (19 and 14% of G₀W₀'s gap). DD-PBE0's and HISS's differed from the RPA's by 2 and 5% of it (root mean squares), though their gaps are 17% wider.", "lab_check": "We found no measured thermodynamic level or formation energy of this defect in an amorphous film, so those and their trends with composition are unchecked. HSE06's gap of amorphous InGaZnO₄ is 21% under measured ones, and DD-PBE0's and HISS's are 8 to 9% over.", "cell": {"atoms": "Ga60 Zn12 O102", "side_Å": 12.86, "film's_density_g/cm³": 5.2}, "site": "cell 7, site 93 (Ga3), an O that was chosen at random, apart from its cell's others", "that_O_in_the_perfect_film": {"its_metals_(and_how_many_O_each_has)": "Ga at 1.85 Å (4 O), Ga at 1.85 Å (4 O), Ga at 1.89 Å (4 O)", "Bader_charge_e": -1.34, "electron's_potential_energy_over_the_mean_at_O_eV": -0.56, "atoms_within_3.5_Å_xyz": "O 0.00 0.00 0.00; Ga -0.51 -0.95 -1.51; Ga 1.57 -0.21 0.95; Ga -1.00 1.40 0.78; O 1.52 1.38 1.79; O 0.58 -2.42 -1.23; O -0.32 0.28 -2.88; O -2.27 -1.28 -1.34; O -2.65 1.28 0.15; O 1.53 -1.82 1.81; O -0.89 1.16 2.63; O -0.22 3.03 0.45; Ga 1.38 1.04 -2.62; O 3.18 -0.17 -0.01; O 1.88 2.21 -1.30; Zn 0.48 -3.16 0.63; Ga 1.66 2.97 0.62"}, "cell's_gap_eV": {"r²SCAN": 2.26, "HSE06": 3.5, "DD-PBE0": 4.81, "HISS": 4.45, "HSE06, relaxed": 3.53}, "calculated_static_permittivity_in_the_correction": 11.0, "charges": [{"charge": "+2", "starting_structures": "31, of which 2 went to another place or bonding", "hydrogen_is": "one H on metal and a hydroxyl", "hydrogen": [{"nearest_O_Å": 2.318, "its_metals": "Ga at 1.59 Å (3 O), Ga at 1.74 Å (4 O)", "other_H_Å": 5.217, "Bader_charge_e": -0.48}, {"nearest_O_Å": 1.089, "next_O_Å": 1.32, "between_those_O_Å": 2.39, "nearest_O's_metals": "Ga at 1.82 Å (4 O), Ga at 1.85 Å (4 O)", "other_H_Å": 5.217, "Bader_charge_e": 0.66}], "has_settled_at_another_O_site": {"its_metals_(and_how_many_O_each_has)": "Ga at 1.78 Å (4 O), Ga at 1.87 Å (5 O), Ga at 2.09 Å (6 O)", "Bader_charge_e": -1.32, "electron's_potential_energy_over_the_mean_at_O_eV": 0.55}, "from_the_chosen_site_Å": 1.48, "film's_change": {"furthest_move": "O by 1.65 Å", "move_over_0.5_Å": "6 O and 3 Ga", "bonds_broken": "5 Ga–O and 2 Zn–O", "bonds_made": "4 Ga–O and 2 Zn–O"}, "atoms_within_3.5_Å_xyz": "O -0.36 0.72 -0.79; Ga 0.53 1.88 0.34; Ga 0.74 -0.34 -1.99; O -1.29 -0.65 2.02; H 2.26 0.11 -1.29; H -2.26 -0.11 1.29; Ga -1.92 0.87 -1.98; O 0.26 1.91 2.19; O 2.36 1.63 0.72; O 1.47 -2.02 -1.72; Zn 1.69 -2.57 0.15; Ga 3.13 0.17 0.03; Ga -0.39 0.46 3.09; O -0.82 -0.69 -3.02; O 0.08 -3.14 0.99; O -3.20 0.09 0.78; O 2.85 -1.24 1.16; Ga -1.25 -2.49 2.02", "H's_wavenumbers_cm⁻¹": [2060, 1778, 1236, 1038, 879, 703], "formation_energy_eV": {"r²SCAN": 3.63, "HSE06": 3.97, "DD-PBE0": 5.06, "HISS": 4.88, "HSE06, relaxed": 4.02}, "of_which_the_images'_correction_in_r²SCAN_eV": 0.43, "to_add_for_a_free_energy_eV": {"note": "Those two gases can't be in equilibrium together. In H₂, water sets a far lower potential for O, which wasn't calculated."}}, {"charge": "+1", "starting_structures": "2, of which 1 gave electrons to the conduction band", "hydrogen_is": "unbonded H and H on metal", "hydrogen": [{"nearest_O_Å": 2.298, "its_metals": "Ga at 1.58 Å (3 O), Ga at 1.77 Å (4 O)", "other_H_Å": 3.196, "Bader_charge_e": -0.48}, {"nearest_O_Å": 2.308, "other_H_Å": 3.196, "Bader_charge_e": -0.04}], "has_settled_at_another_O_site": {"its_metals_(and_how_many_O_each_has)": "Ga at 1.78 Å (4 O), Ga at 1.87 Å (5 O), Ga at 2.09 Å (6 O)", "Bader_charge_e": -1.32, "electron's_potential_energy_over_the_mean_at_O_eV": 0.55}, "from_the_chosen_site_Å": 1.11, "film's_change": {"furthest_move": "O by 1.69 Å", "move_over_0.5_Å": "4 O and 2 Ga", "bonds_broken": "5 Ga–O and 1 Zn–O", "bonds_made": "3 Ga–O and 2 Zn–O"}, "formation_energy_eV": {"r²SCAN": 6.21, "HSE06": 6.5, "DD-PBE0": 7.08, "HISS": 7.1, "HSE06, relaxed": 6.52}, "of_which_the_images'_correction_in_r²SCAN_eV": 0.13}, {"charge": "0", "starting_structures": "37", "hydrogen_is": "two H on metals", "hydrogen": [{"nearest_O_Å": 2.31, "its_metals": "Ga at 1.59 Å (3 O), Ga at 1.78 Å (4 O)", "other_H_Å": 3.188, "Bader_charge_e": -0.48}, {"nearest_O_Å": 2.489, "its_metals": "Ga at 1.62 Å (4 O)", "other_H_Å": 3.188, "Bader_charge_e": -0.46}], "from_the_chosen_site_Å": 0.91, "film's_change": {"furthest_move": "O by 1.60 Å", "move_over_0.5_Å": "4 O and 2 Ga", "bonds_broken": "6 Ga–O", "bonds_made": "4 Ga–O and 1 Zn–O"}, "atoms_within_3.5_Å_xyz": "H 0.84 0.26 -1.33; H -0.84 -0.26 1.33; Ga 1.80 0.21 -0.07; Ga -0.73 1.84 0.27; O -1.67 0.70 -0.90; O 1.12 1.70 0.68; Ga -0.61 -0.31 -2.20; O 1.69 -1.26 1.00; Zn 0.45 -2.52 -0.03; O 0.29 -1.92 -1.90; Ga -1.60 0.29 2.65; O -1.12 2.11 2.05; O -1.19 -3.06 0.76", "H's_wavenumbers_cm⁻¹": [2018, 1664, 860, 839, 715, 700], "formation_energy_eV": {"r²SCAN": 4.58, "HSE06": 4.52, "DD-PBE0": 4.57, "HISS": 4.82, "HSE06, relaxed": 4.51}, "a_lower_form_one_hop_away": {"hop": "H moves among the metals", "barrier_in_r²SCAN_eV": 0.49, "formation_energy_eV": {"r²SCAN": 4.06, "HSE06": 3.96, "DD-PBE0": 3.97, "HISS": 4.11, "HSE06, relaxed": 3.95}}, "to_add_for_a_free_energy_eV": {"note": "Those two gases can't be in equilibrium together. In H₂, water sets a far lower potential for O, which wasn't calculated."}}], "level_(+2/0)_from_the_conduction_edge_eV": {"r²SCAN": 0.47, "HSE06": 0.28, "DD-PBE0": -0.25, "HISS": -0.03, "HSE06, relaxed": 0.24}, "that_level_with_the_lower_forms_one_hop_away_eV": {"r²SCAN": 0.21, "HSE06": 0.0, "DD-PBE0": -0.55, "HISS": -0.38, "HSE06, relaxed": -0.03}, "stable_charge_at_the_conduction_edge,_before_any_hop": {"r²SCAN": "+2", "HSE06": "+2", "DD-PBE0": "0", "HISS": "0", "HSE06, relaxed": "+2"}, "those_methods_agree_on_it": false, "formation_energy_of_this_site's_vacancy_with_no_H,_before_any_settling_elsewhere,_by_charge_eV": {"+2": {"r²SCAN": 3.87, "HSE06": 4.13, "DD-PBE0": 5.22, "HISS": 5.03, "HSE06, relaxed": 4.17}, "0": {"r²SCAN": 4.02, "HSE06": 3.79, "DD-PBE0": 3.87, "HISS": 4.13, "HSE06, relaxed": 3.79}}, "energy_of_filling_it_from_H₂,_for_each_H,_with_electrons_at_the_conduction_edge_eV": {"from charge 0 to 0": {"r²SCAN": 0.28, "HSE06": 0.36, "DD-PBE0": 0.35, "HISS": 0.35, "HSE06, relaxed": 0.36}, "from charge +2 to 0": {"r²SCAN": 0.36, "HSE06": 0.19, "DD-PBE0": -0.32, "HISS": -0.1, "HSE06, relaxed": 0.17}}, "notes": ["At charge 0, the film doesn't go back once the defect is undone, but in r²SCAN stays 0.10 eV over where it began.", "In HSE06 and relaxed HSE06, the other charge is the stable one after that hop."], "note_on_the_runs": "A run of rough relaxations has up to four, with the time of all and the steps of the longest.", "run_times": ["rough r²SCAN relaxations of a search, in our DFT code, 42 runs (174 to 175 atoms): 52 to 1,743 s each on 4 vCPUs (AMD EPYC, Intel Xeon).", "relaxations with a learned potential, and not DFT, 2 runs (175 atoms): 6 to 7 s each on one shared H100.", "r²SCAN relaxation and single point, in our DFT code, 6 runs (174 to 175 atoms): 148 to 1,036 s each on 8 vCPUs (AMD EPYC, Intel Xeon).", "single points in HSE06, DD-PBE0, HISS, with the search for lower states, in our DFT code, 4 runs (174 to 175 atoms): 38 to 75 s each on one H100.", "HSE06 relaxation and single point, in our DFT code, 4 runs (174 to 175 atoms): 22 to 42 s each on one H100.", "r²SCAN force constants by finite differences, in our DFT code, 3 runs (174 to 175 atoms): 309 to 822 s each on 8 vCPUs (AMD EPYC, Intel Xeon).", "the molecule O₂ in each method, in our DFT code (2 atoms): 44 s on one H200.", "the molecule H₂ in each method, in our DFT code (2 atoms): 41 s on one H200.", "single points in r²SCAN, HSE06, DD-PBE0, HISS, with the search for lower states, in our DFT code (174 atoms): 127 s on one H100.", "single points in HSE06, with the search for lower states, in our DFT code (174 atoms): 41 s on one H100."]}